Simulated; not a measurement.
{"series": "Monolayers of SnS's type, with X and Te above, Sn and Te below", "what_changes": "the element X", "about": "These values are gathered from the members' own records, and the series may have further members that aren't given here. A pair of members is compared in the methods that have both. The methods disagree on it if two put it in opposite orders, each by more than any stated margin, and it's otherwise too close to tell if one is within that margin. Signs are counted likewise. A percentage is null where the mean size is within the margin. Agreement between methods doesn't show that they're right.", "quantities": [{"quantity": "the size of the polarisation along x, in pC/m", "methods_and_checks": ["Plane-wave PAW DFT in VASP, for free-standing layers with static nuclei, each in its method's own structure. Any values in HSE06 or the RPA are instead single points on the r²SCAN+rVV10 structures. Each layer's type of structure is assumed, and it may never have been made in that form. The layer has two puckered planes, in a rectangular cell of 4 atoms. Its polar shift is the metals' along x (armchair), against the chalcogens that they face across the layer. The barrier is the top of the path over the polar form, with that form's lattice held. A free lattice could instead turn its polar axis by way of the form with the shift along the diagonal, which lies far lower. Polarisations, energies and gaps weren't checked against measurements. r²SCAN+rVV10's polar displacements are 21% off those measured in bulk crystals."], "members": [{"member": "SnGeTe₂ (Ge and Te above, Sn and Te below)", "note": "In r²SCAN another form lies lower. In r²SCAN+rVV10, r²SCAN, PBEsol and LDA its energies are single points with 20×20 k-points, which is finer than in most cases.", "r²SCAN+rVV10": 335.0, "r²SCAN": 360.0, "PBEsol": 233.0, "LDA": 236.0}, {"member": "SnSiTe₂ (Si and Te above, Sn and Te below)", "note": "In r²SCAN+rVV10, r²SCAN, PBEsol and LDA another form lies lower. In PBEsol and LDA its energies are single points with 20×20 k-points, which is finer than in most cases. Its own record lists a doubt.", "r²SCAN+rVV10": 390.0, "r²SCAN": 430.0, "PBEsol": 300.0, "LDA": 300.0}, {"member": "SnTe", "note": "In r²SCAN+rVV10 and r²SCAN its energies are single points with 20×20 k-points, which is finer than in most cases. Its HSE06 values are at 500 eV and 10×10 k-points, which is finer than in most cases.", "r²SCAN+rVV10": 224.0, "r²SCAN": 269.0, "PBEsol": 0.0, "LDA": 0.0}], "agreement": {"margin": 2.0, "all methods": {"on_each_member's_sign": {"agree": 2, "disagree": 0, "too_close_to_tell": 1}, "on_each_pair's_order": {"agree": 3, "disagree": 0}}, "r²SCAN against r²SCAN+rVV10": {"on_each_member's_sign": {"agree": 3, "disagree": 0}, "on_each_pair's_order": {"agree": 3, "disagree": 0}, "mean_difference": 36.7, "mean_absolute_difference_as_percent_of_the_mean_size": 11.6, "mean_absolute_difference_in_changes_between_members_as_percent_of_their_mean_size": 12.0}, "PBEsol against r²SCAN+rVV10": {"on_each_member's_sign": {"agree": 2, "disagree": 0, "too_close_to_tell": 1}, "on_each_pair's_order": {"agree": 3, "disagree": 0}, "mean_difference": -139.0, "mean_absolute_difference_as_percent_of_the_mean_size": 43.8, "mean_absolute_difference_in_changes_between_members_as_percent_of_their_mean_size": 80.7}, "LDA against r²SCAN+rVV10": {"on_each_member's_sign": {"agree": 2, "disagree": 0, "too_close_to_tell": 1}, "on_each_pair's_order": {"agree": 3, "disagree": 0}, "mean_difference": -138.0, "mean_absolute_difference_as_percent_of_the_mean_size": 43.5, "mean_absolute_difference_in_changes_between_members_as_percent_of_their_mean_size": 80.7}}}, {"quantity": "the barrier to uniform reversal with the lattice held, in meV per cell"}, {"quantity": "the energy with no polar shift over the polar form's, on that form's lattice, in meV per cell", "methods_and_checks": ["Plane-wave PAW DFT in VASP, for free-standing layers with static nuclei, each in its method's own structure. Any values in HSE06 or the RPA are instead single points on the r²SCAN+rVV10 structures. Each layer's type of structure is assumed, and it may never have been made in that form. The layer has two puckered planes, in a rectangular cell of 4 atoms. Its polar shift is the metals' along x (armchair), against the chalcogens that they face across the layer. The barrier is the top of the path over the polar form, with that form's lattice held. A free lattice could instead turn its polar axis by way of the form with the shift along the diagonal, which lies far lower. Polarisations, energies and gaps weren't checked against measurements. r²SCAN+rVV10's polar displacements are 21% off those measured in bulk crystals."], "members": [{"member": "SnGeTe₂ (Ge and Te above, Sn and Te below)", "note": "In r²SCAN another form lies lower. In r²SCAN+rVV10, r²SCAN, PBEsol and LDA its energies are single points with 20×20 k-points, which is finer than in most cases.", "r²SCAN+rVV10": 127.98, "r²SCAN": 188.77, "PBEsol": 25.06, "LDA": 21.84}, {"member": "SnSiTe₂ (Si and Te above, Sn and Te below)", "note": "In r²SCAN+rVV10, r²SCAN, PBEsol and LDA another form lies lower. In PBEsol and LDA its energies are single points with 20×20 k-points, which is finer than in most cases. Its own record lists a doubt.", "r²SCAN+rVV10": 240.86, "r²SCAN": 396.54, "PBEsol": 72.09, "LDA": 60.57}, {"member": "SnTe", "note": "In r²SCAN+rVV10 and r²SCAN its energies are single points with 20×20 k-points, which is finer than in most cases. Its HSE06 values are at 500 eV and 10×10 k-points, which is finer than in most cases.", "r²SCAN": 38.12, "PBEsol": 0.0, "LDA": 0.0}]}, {"quantity": "the polar shift along x, in Å", "methods_and_checks": ["Plane-wave PAW DFT in VASP, for free-standing layers with static nuclei, each in its method's own structure. Any values in HSE06 or the RPA are instead single points on the r²SCAN+rVV10 structures. Each layer's type of structure is assumed, and it may never have been made in that form. The layer has two puckered planes, in a rectangular cell of 4 atoms. Its polar shift is the metals' along x (armchair), against the chalcogens that they face across the layer. The barrier is the top of the path over the polar form, with that form's lattice held. A free lattice could instead turn its polar axis by way of the form with the shift along the diagonal, which lies far lower. Polarisations, energies and gaps weren't checked against measurements. r²SCAN+rVV10's polar displacements are 21% off those measured in bulk crystals."], "members": [{"member": "SnGeTe₂ (Ge and Te above, Sn and Te below)", "note": "In r²SCAN another form lies lower. In r²SCAN+rVV10, r²SCAN, PBEsol and LDA its energies are single points with 20×20 k-points, which is finer than in most cases.", "r²SCAN+rVV10": 0.349, "r²SCAN": 0.404, "PBEsol": 0.21, "LDA": 0.201}, {"member": "SnSiTe₂ (Si and Te above, Sn and Te below)", "note": "In r²SCAN+rVV10, r²SCAN, PBEsol and LDA another form lies lower. In PBEsol and LDA its energies are single points with 20×20 k-points, which is finer than in most cases. Its own record lists a doubt.", "r²SCAN+rVV10": 0.413, "r²SCAN": 0.507, "PBEsol": 0.272, "LDA": 0.258}, {"member": "SnTe", "note": "In r²SCAN+rVV10 and r²SCAN its energies are single points with 20×20 k-points, which is finer than in most cases. Its HSE06 values are at 500 eV and 10×10 k-points, which is finer than in most cases.", "r²SCAN+rVV10": 0.221, "r²SCAN": 0.289, "PBEsol": 0.0, "LDA": 0.001}], "agreement": {"margin": 0.01, "all methods": {"on_each_member's_sign": {"agree": 2, "disagree": 0, "too_close_to_tell": 1}, "on_each_pair's_order": {"agree": 3, "disagree": 0}}, "r²SCAN against r²SCAN+rVV10": {"on_each_member's_sign": {"agree": 3, "disagree": 0}, "on_each_pair's_order": {"agree": 3, "disagree": 0}, "mean_difference": 0.0723, "mean_absolute_difference_as_percent_of_the_mean_size": 22.1, "mean_absolute_difference_in_changes_between_members_as_percent_of_their_mean_size": 20.3}, "PBEsol against r²SCAN+rVV10": {"on_each_member's_sign": {"agree": 2, "disagree": 0, "too_close_to_tell": 1}, "on_each_pair's_order": {"agree": 3, "disagree": 0}, "mean_difference": -0.167, "mean_absolute_difference_as_percent_of_the_mean_size": 51.0, "mean_absolute_difference_in_changes_between_members_as_percent_of_their_mean_size": 42.7}, "LDA against r²SCAN+rVV10": {"on_each_member's_sign": {"agree": 2, "disagree": 0, "too_close_to_tell": 1}, "on_each_pair's_order": {"agree": 3, "disagree": 0}, "mean_difference": -0.174, "mean_absolute_difference_as_percent_of_the_mean_size": 53.2, "mean_absolute_difference_in_changes_between_members_as_percent_of_their_mean_size": 37.5}}}, {"quantity": "the gap, in eV", "methods_and_checks": ["Plane-wave PAW DFT in VASP, for free-standing layers with static nuclei, each in its method's own structure. Any values in HSE06 or the RPA are instead single points on the r²SCAN+rVV10 structures. Each layer's type of structure is assumed, and it may never have been made in that form. The layer has two puckered planes, in a rectangular cell of 4 atoms. Its polar shift is the metals' along x (armchair), against the chalcogens that they face across the layer. The barrier is the top of the path over the polar form, with that form's lattice held. A free lattice could instead turn its polar axis by way of the form with the shift along the diagonal, which lies far lower. Polarisations, energies and gaps weren't checked against measurements. r²SCAN+rVV10's polar displacements are 21% off those measured in bulk crystals."], "members": [{"member": "SnGeTe₂ (Ge and Te above, Sn and Te below)", "note": "In r²SCAN another form lies lower. In r²SCAN+rVV10, r²SCAN, PBEsol and LDA its energies are single points with 20×20 k-points, which is finer than in most cases.", "r²SCAN+rVV10": 0.977, "r²SCAN": 1.068, "PBEsol": 0.678, "PBEsol with spin–orbit coupling": 0.594, "LDA": 0.63}, {"member": "SnSiTe₂ (Si and Te above, Sn and Te below)", "note": "In r²SCAN+rVV10, r²SCAN, PBEsol and LDA another form lies lower. In PBEsol and LDA its energies are single points with 20×20 k-points, which is finer than in most cases. Its own record lists a doubt.", "r²SCAN+rVV10": 0.748, "r²SCAN": 0.849, "PBEsol": 0.522, "PBEsol with spin–orbit coupling": 0.437, "LDA": 0.496}, {"member": "SnTe", "note": "In r²SCAN+rVV10 and r²SCAN its energies are single points with 20×20 k-points, which is finer than in most cases. Its HSE06 values are at 500 eV and 10×10 k-points, which is finer than in most cases.", "r²SCAN+rVV10": 0.918, "r²SCAN": 1.029, "PBEsol": 0.546, "PBEsol with spin–orbit coupling": 0.428, "LDA": 0.502}], "agreement": {"margin": 0.02, "all methods": {"on_each_member's_sign": {"agree": 3, "disagree": 0}, "on_each_pair's_order": {"agree": 2, "disagree": 0, "too_close_to_tell": 1}}, "r²SCAN against r²SCAN+rVV10": {"on_each_member's_sign": {"agree": 3, "disagree": 0}, "on_each_pair's_order": {"agree": 3, "disagree": 0}, "mean_difference": 0.101, "mean_absolute_difference_as_percent_of_the_mean_size": 11.5, "mean_absolute_difference_in_changes_between_members_as_percent_of_their_mean_size": 8.7}, "PBEsol against r²SCAN+rVV10": {"on_each_member's_sign": {"agree": 3, "disagree": 0}, "on_each_pair's_order": {"agree": 3, "disagree": 0}, "mean_difference": -0.299, "mean_absolute_difference_as_percent_of_the_mean_size": 33.9, "mean_absolute_difference_in_changes_between_members_as_percent_of_their_mean_size": 63.8}, "PBEsol with spin–orbit coupling against r²SCAN+rVV10": {"on_each_member's_sign": {"agree": 3, "disagree": 0}, "on_each_pair's_order": {"agree": 2, "disagree": 0, "too_close_to_tell": 1}, "mean_difference": -0.395, "mean_absolute_difference_as_percent_of_the_mean_size": 44.8, "mean_absolute_difference_in_changes_between_members_as_percent_of_their_mean_size": 78.2}, "LDA against r²SCAN+rVV10": {"on_each_member's_sign": {"agree": 3, "disagree": 0}, "on_each_pair's_order": {"agree": 2, "disagree": 0, "too_close_to_tell": 1}, "mean_difference": -0.338, "mean_absolute_difference_as_percent_of_the_mean_size": 38.4, "mean_absolute_difference_in_changes_between_members_as_percent_of_their_mean_size": 71.6}}}]}